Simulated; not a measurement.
{"formula": "MoSeS", "space_group": "P-3m1", "property": "electric field gradients and quadrupole couplings", "method": {"name": "r²SCAN+rVV10", "program": "dft", "known_error": "In our tests on 74 crystals, 83 quadrupole couplings of various elements lay typically 10% from the measured ones, and within 25% four times in five, though small ones can be far off."}, "notes": ["The gradients are for atoms at rest. Vzz is the tensor's principal value of largest size. A coupling is the size of eQVzz/h, for the isotope's tabulated quadrupole moment Q (Stone, IAEA, INDC(NDS)-0833, 2021)."], "caution": "The crystal's structure or ground state is in some doubt; see the notes after the results.", "structure": {"cell": {"a": 3.241, "c": 12.871}, "sites": [["Mo", "2c", 0, 0, 0.2375], ["Se", "2d", "1/3", "2/3", 0.3688], ["S", "2d", "1/3", "2/3", 0.1193]], "relaxed_in": "r²SCAN+rVV10", "starting_structure": "a calculated one from the Materials Project"}, "values": {"sites": {"Mo": {"Vzz_1e21_V_per_m2": -7.15, "asymmetry": 0.0, "isotope": "95Mo", "quadrupole_coupling_size_MHz": 3.81, "highest_NQR_line_MHz": 1.14}, "Se": {"Vzz_1e21_V_per_m2": -10.9, "asymmetry": 0.0}, "S": {"Vzz_1e21_V_per_m2": -5.54, "asymmetry": 0.0, "Vzz_axis": "along c", "isotope": "33S", "quadrupole_coupling_size_MHz": 9.3, "highest_NQR_line_MHz": 4.65}}}, "ground_state": {"method": "r²SCAN+rVV10", "program": "dft", "energy_above_hull_meV_per_atom": 16, "magnetic_order": "none"}, "notes_on_the_results": {"notes": ["By Löwdin's projections, S's p orbital along the axis of Vzz holds 1.55 electrons, and the two across it 1.39 each on average. These counts move charge from anions to cations, so they compare only between sites with like neighbours, and to about 0.03 electron. In our tests an imbalance of under 0.2 electron followed the gradient poorly.", "The remaining notes are on the crystal's structure and ground state.", "At its size, the gap in r²SCAN+rVV10 is typically 20 to 40% too narrow, by our tests, and can be under half the real one."]}, "run_times": {"this_property": ["r²SCAN+rVV10 single point with electric field gradients (6 atoms, 432 k-points): 12 s on 4 vCPUs (Intel Xeon).", "r²SCAN+rVV10 single point (6 atoms, 432 k-points): 15 s on 4 vCPUs (Intel Xeon).", "Together these used 1.8 vCPU-minutes."]}}